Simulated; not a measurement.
{"formula": "YMgZn", "space_group": "P-62m", "property": "surface energy and work function", "of": {"face": "(1 1 -2 0)", "terminations": ["half a plane of Mg, with 2 Mg at 0.99 Å beneath it as cut", "half a plane of Mg, with 2 Y at 0.30 Å beneath it as cut"]}, "method": {"name": "r²SCAN on a slab", "program": "dft", "known_error": "In our r²SCAN tests, work functions were 0.2 eV too low on average and up to 0.7 (37 faces of 16 crystals), and five elements' mean surface energies within 21% of measurement; compounds' are untested."}, "notes": ["The surface stress is rough: in our test on one face of a metal, it went from 0.8 to 1.9 N/m with the mesh and the thickness.", "The cut leaves half of one plane on each side, and a face that ends in a whole plane can have very different values.", "The cut breaks 20.5 Y–Mg (3.29 to 3.41 Å), 9.3 Y–Zn (3.07 to 3.14 Å), 7.4 Mg–Zn (2.77 to 2.92 Å) and 1.9 Mg–Mg (3.23 Å) bonds per nm², for the two new faces together.", "The slab's two sides differ, so its energy and stress are their means, and any pair of numbers is in the order of the terminations.", "The slab is bare and stoichiometric. A learned potential (PET-OMat) chose its cut and starting positions, from which r²SCAN relaxed it, with its middle held. A reconstruction may have been missed, and no other thickness was tried."], "values": {"mean_surface_energy_J_per_m2": 1.22, "work_function_eV": [3.41, 2.98], "mean_tensile_surface_stress_averaged_over_directions_N_per_m": 0.9, "outer_atoms_move_out_from_slab_middle_A": [{"Mg": -0.2}, {"Mg": -0.04}]}, "structure": {"cell": {"a": 7.584, "c": 4.088}, "sites": [["Y", "3f", 0.4134, 0, 0], ["Mg", "3g", 0.7541, 0, 0.5], ["Zn", "1a", 0, 0, 0], ["Zn", "2d", "1/3", "2/3", 0.5]], "relaxed_in": "r²SCAN", "starting_structure": "a calculated one from the Materials Project", "slab": {"atoms": 54, "thickness_A": 11.4, "surface_cell": {"a": 4.09, "b": 26.27, "gamma": 90.0}}}, "ground_state": {"method": "r²SCAN", "program": "dft", "energy_above_hull_meV_per_atom": 0, "magnetic_order": "none"}, "notes_on_the_results": {"notes": ["Another cut of this face gives 1.16 J/m², as the mean of its two sides."]}, "run_times": {"this_property": ["The learned potential PET-OMat, first guess at the structure, which DFT may not use (9 atoms): 9 s on 4 vCPUs (Intel Xeon).", "The learned potential PET-OMat, screening and relaxations of candidate slabs, 4 runs (at most 112 atoms): from 22 s (1 face) to 2.5 min (10 faces) on 16 vCPUs, summing to 4.5 min.", "r²SCAN relaxation in a fixed cell, 6 runs (cell with vacuum): from 25 s (18 atoms, 45 k-points, 3 steps) to 2.8 min (54 atoms, 18 k-points, 4 steps) on 16 vCPUs (AMD EPYC), summing to 5.4 min.", "r²SCAN single point, 7 runs: from 29 s (27 atoms, 64 k-points, cell with vacuum) to 2.8 min (54 atoms, 42 k-points, cell with vacuum) on 16 vCPUs (AMD EPYC), summing to 7.1 min.", "r²SCAN single point, 3 runs (9 atoms): from 34 s (1,024 k-points) to 2.0 min (1,260 k-points) on 4 vCPUs (AMD EPYC), summing to 4.4 min.", "Together these used 4.8 vCPU-hours.", "These runs were for 6 cuts of its faces together."]}}